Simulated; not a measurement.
{"formula": "NaTl2RuF6", "space_group": "Fm-3m", "property": "band gap", "method": {"name": "HSE06, without phonons or spin–orbit coupling", "program": "dft", "known_error": "In our one test on a magnet of a 4d or 5d metal HSE06's gap was about 2 eV wider than the measured one, and in 44 magnetic insulators of 3d metals it missed by 0.7 eV on average."}, "notes": ["Whether the gap is direct is judged in the zone of the magnetic cell, which is twice as large as the crystal's primitive cell and folds its bands.", "Spin–orbit coupling, which is left out, may narrow this gap.", "In our tests on 202 insulators with thallium, it took 0.15 eV off the gap in the median, and up to 1.0.", "Excitations within a partly filled d shell can absorb light far below this gap.", "An atomic sphere holds only a third to three quarters of a 4d or 5d ion's spin.", "The remaining notes are on the crystal's structure and ground state.", "The magnetic orders were compared without spin–orbit coupling, which is strong on Ru, and can change which is lowest.", "r²SCAN can choose the wrong magnetic order, or give one to a crystal that really has none."], "caution": "The crystal's structure or ground state is in some doubt; see the notes after the results.", "structure": {"cell": {"a": 8.513}, "sites": [["Na", "4a", 0, 0, 0], ["Tl", "8c", 0.25, 0.25, 0.25], ["Ru", "4b", 0.5, 0.5, 0.5], ["F", "24e", 0.2645, 0, 0]], "relaxed_in": "r²SCAN", "starting_structure": "a calculated one from the Alexandria database"}, "values": {"band_gap_eV": 2.69, "gap_type": "indirect", "least_direct_gap_eV": 2.72, "band_gap_with_spin_orbit_eV": null, "sizes_of_the_largest_moments_within_atomic_spheres_μB": {"Ru": 0.65}}, "ground_state": {"method": "r²SCAN", "program": "dft", "energy_above_hull_meV_per_atom": 0, "band_gap_eV": 0.84, "band_gap_with_spin_orbit_eV": 0.82, "magnetic_order": "antiferromagnetic", "kind_of_order_is_decided_in_this_method": false}, "notes_on_the_results": {"notes": ["HSE06 with spin–orbit coupling isn't set up here for magnets. The change that the coupling makes in r²SCAN would leave a gap of 2.67 eV, but what it does to this partly filled shell there needn't hold in HSE06.", "The remaining notes are on the crystal's structure and ground state.", "The magnetic order is undecided, since the lowest states are too close to rank with confidence.", "A distortion to a lower symmetry strains the crystal by up to 1.3% and shifts atoms by up to 0.02 Å, which is averaged out in the structure that is given."]}, "run_times": {"this_property": ["HSE06 single point with band energies (20 atoms, 32 k-points, bands at 1 k-point, spin-polarised): 56 s on 16 vCPUs (Intel Xeon)."]}}